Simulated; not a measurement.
{"material": "amorphous SiO₂/largely crystalline HfO₂ with an oxide layer of 75% Y and 25% Ti", "family": "dipole layers between amorphous silica and largely crystalline hafnia", "design": {"dopant": "Ti", "codopant": "Y", "share": 75}, "added_cations_1e14_per_cm2": {"Ti": 1.81, "Y": 5.44}, "method": "Learned potentials made this structure. NEP89 quenched the two films, and PET-MAD relaxed them, and then, with every mass set to 25 u, melted the middle of the stack at 5000 K, held it at 3200 K for 4.5 ps, cooled it to 1400 K in 9 ps and then to 100 K, and relaxed it. r²SCAN at 500 eV (PAW, Γ point, dipole correction) then relaxed it for up to 12 steps, towards 0.12 eV/Å. Atoms tagged 0 stayed where the potentials put them, and those tagged 2 moved as one body. The undoped stacks' and crystalline oxides' values were calculated beforehand in the DFT code, with the same PAW files. A threshold shift is the vacuum step of a blank, which is the same stack with a layer of HfO₂, less this stack's.", "check_against_measurements": "This method missed its check: for six elements, differences between mean shifts were 0.32 V off, where 0.25 was allowed and predicting no change gives 0.44. That supports a large change's direction, and not its size. The other quantities are unchecked. Measured with Ti alone, in other stacks: about +0.25 V for 1 nm of its oxide (Maeng et al., Applied Physics Letters 96, 082905, 2010). Measured with Y alone, in other stacks: −0.14 V for 0.1 nm of its oxide, and −0.22 V for 0.7 nm (Zheng et al., IEEE Transactions on Electron Devices, 2022).", "limits": "There is no silicon channel, gate metal or fixed charge, and the layer was put at the interface by hand. The potentials have no explicit long-range electrostatics. PET-MAD's energies favour large dipoles more than r²SCAN's do, so it probably exaggerates differences between layers. The slab's free faces can set its gap. The melt's height is fixed by an assumed volume for each oxide, which the added thickness mostly repeats.", "note": "This is one small glass. Its step scatters from glass to glass by 0.6 to 1.2 V, depending on the layer, so only the mean of many is a prediction. A state's shares are as the DFT code divides it among the atoms, and another division would give other shares.", "zero_of_the_shifts": "The blank only adds HfO₂ to HfO₂, which should shift nothing, yet its vacuum step lies 0.26 ± 0.05 V from that of the stack with no layer, for an unknown cause. So the zero of these shifts is unsure by about that much, and those from the blank were mostly more negative than the measured ones. This layer's mean shift is negative from the blank and positive from the stack with no layer, so the calculation doesn't show which way it moves a threshold.", "threshold_shift_of_all_cells_V": {"mean": -0.217, "standard_error": 0.07, "cells": 128, "mean_from_the_stack_with_no_layer": 0.047}, "r2SCAN": {"vacuum_step_hafnia_less_silica_eV": -1.138, "slab_gap_eV": 3.61, "highest_filled_state_shares": {"Si": 0.0, "O": 0.95, "Hf": 0.04, "Ti": 0.0, "Y": 0.0}, "lowest_empty_state_shares": {"Si": 0.0, "O": 0.22, "Hf": 0.03, "Ti": 0.73, "Y": 0.02}, "threshold_shift_V": -0.488, "largest_force_left_eV_per_angstrom": 0.312, "dopants": {"Ti": {"effective_coordination_number": 4.03, "oxygen_bond_angstrom": 1.869, "share_of_its_oxygens_on_Si": 0.0, "share_of_its_oxygens_on_Hf": 0.7}, "Y": {"effective_coordination_number": 5.47, "oxygen_bond_angstrom": 2.29, "share_of_its_oxygens_on_Si": 0.44, "share_of_its_oxygens_on_Hf": 0.52}}, "Si_O_Si_bridges": 43, "oxygens_on_one_Si": 11, "O_O_bonds": 0}, "structure_from_the_learned_potentials": {"cell_angstrom": [10.5, 10.5, 29.0], "elements": "Si Si O O Si O O Si O Si Si Si O O O O Si Si O O O O Si O O O O O Si O Si O O O O O Si O Si O Si O O O O O O O O O Si O Si Si Si Si O Si O O O O O Si Si O O O O O O Si O O O O O O Hf O O O O O Hf O O Hf O Hf O O Hf O O O Hf Hf O Hf Hf O O Hf O O O O Hf Hf O Hf Hf Hf O O O O Hf O O O O O O O Hf O Hf Hf O O Hf O O O O Hf Hf Hf O Hf O O O O O O Ti Y O O Y O O O O O O Y Ti Y Y O Y", "tags": "100111101110010111010010101001011010100111000111111010001110000100111010112212212112222221111121121222211212222121211112221111112122212121211122111111111111111111111", "positions_angstrom": [[7.84, 5.552, 14.028], [10.06, 7.42, 6.25], [2.42, 7.739, 7.388], [3.507, 8.2, 9.793], [9.529, 10.323, 13.742], [0.577, 3.409, 9.429], [5.979, 5.757, 10.056], [6.4, 3.985, 6.796], [5.882, 10.233, 10.779], [2.451, 1.73, 11.925], [7.931, 2.504, 11.214], [7.18, 6.887, 5.944], [9.618, 8.591, 7.302], [2.141, 1.113, 13.413], [2.889, 2.609, 8.312], [0.598, 9.449, 9.736], [0.308, 3.673, 10.996], [7.275, 4.91, 9.492], [6.654, 5.325, 5.854], [0.196, 5.261, 11.305], [2.307, 5.9, 5.593], [6.117, 7.909, 5.213], [4.778, 5.134, 11.014], [0.992, 3.598, 6.786], [4.012, 4.168, 9.98], [8.722, 7.001, 5.384], [9.631, 7.713, 11.19], [6.251, 1.048, 8.36], [8.091, 9.01, 7.667], [7.138, 3.584, 10.375], [3.432, 8.661, 8.239], [2.066, 0.848, 10.608], [9.626, 1.41, 14.248], [0.709, 1.144, 8.234], [8.65, 6.599, 14.96], [4.889, 4.062, 7.366], [9.314, 6.131, 11.246], [2.571, 5.163, 8.067], [4.986, 8.916, 5.838], [1.641, 8.158, 11.778], [1.568, 0.146, 9.204], [10.3, 10.053, 12.232], [0.806, 8.001, 5.346], [0.138, 6.085, 7.011], [6.625, 2.439, 6.215], [5.319, 0.939, 13.695], [4.018, 2.067, 11.85], [8.376, 5.744, 12.48], [6.909, 2.302, 12.486], [8.597, 5.754, 9.838], [3.253, 7.85, 11.354], [2.778, 10.134, 8.231], [0.239, 8.868, 11.201], [1.266, 2.675, 8.121], [3.678, 4.028, 8.432], [6.469, 0.862, 6.735], [3.778, 6.32, 11.533], [5.238, 2.545, 12.832], [7.916, 10.146, 13.672], [7.447, 4.266, 7.996], [7.717, 10.283, 6.679], [4.834, 8.659, 7.444], [3.55, 8.438, 5.151], [6.896, 0.23, 9.661], [1.484, 5.181, 6.841], [7.299, 7.582, 7.429], [1.504, 3.087, 11.948], [7.793, 9.462, 9.163], [8.04, 1.155, 10.371], [5.354, 0.035, 5.811], [3.906, 8.756, 12.508], [2.321, 7.546, 5.774], [0.044, 7.769, 20.111], [3.227, 4.335, 19.995], [3.814, 4.333, 23.797], [6.26, 7.827, 23.845], [5.818, 4.683, 16.575], [6.58, 6.075, 22.033], [7.696, 0.827, 22.313], [7.593, 9.74, 18.307], [3.859, 6.072, 21.837], [5.158, 8.08, 19.612], [0.459, 2.158, 18.582], [9.113, 9.575, 21.836], [7.697, 4.326, 22.319], [9.067, 7.827, 23.794], [3.813, 0.828, 23.788], [2.448, 7.824, 22.315], [6.255, 0.823, 23.838], [9.832, 6.612, 16.508], [5.755, 2.898, 19.019], [0.354, 4.808, 15.794], [9.187, 9.377, 19.607], [3.546, 9.609, 15.35], [9.061, 0.829, 23.789], [5.137, 3.076, 14.414], [1.273, 7.994, 18.491], [10.361, 6.075, 23.422], [9.526, 8.106, 17.795], [2.448, 4.326, 22.319], [5.113, 9.573, 23.416], [6.578, 2.577, 22.031], [1.333, 9.576, 22.035], [6.924, 4.319, 18.209], [0.612, 5.975, 18.202], [6.259, 4.322, 23.849], [2.641, 0.827, 20.158], [9.107, 2.58, 21.837], [5.11, 6.074, 23.425], [2.445, 0.827, 22.317], [3.858, 2.583, 21.838], [9.576, 5.995, 19.751], [7.7, 7.825, 22.318], [4.912, 5.036, 14.941], [1.329, 6.074, 22.028], [8.198, 2.645, 18.045], [5.248, 0.555, 19.594], [8.002, 7.739, 20.172], [9.423, 2.782, 19.758], [9.065, 4.333, 23.794], [3.861, 9.573, 21.832], [1.328, 2.576, 22.027], [1.284, 7.455, 16.301], [3.311, 1.867, 17.883], [0.038, 4.343, 20.185], [6.291, 6.094, 14.023], [3.948, 2.451, 19.686], [2.894, 3.813, 15.608], [10.36, 9.574, 23.424], [2.095, 5.456, 16.566], [1.01, 7.823, 23.844], [1.004, 0.827, 23.846], [5.11, 2.576, 23.424], [7.991, 4.342, 20.125], [1.008, 4.323, 23.845], [8.332, 0.886, 20.108], [3.817, 7.826, 23.787], [3.913, 9.587, 19.749], [10.359, 2.576, 23.422], [4.054, 6.241, 19.732], [3.151, 6.638, 17.952], [6.83, 1.078, 18.437], [6.584, 9.574, 22.025], [9.107, 6.077, 21.836], [2.635, 7.848, 20.19], [6.145, 1.278, 16.533], [10.439, 9.373, 14.646], [1.564, 1.149, 16.191], [3.731, 8.145, 16.47], [4.008, 1.464, 15.764], [5.144, 4.234, 12.31], [0.516, 9.972, 18.752], [1.957, 9.433, 13.933], [3.497, 6.471, 15.361], [9.436, 2.978, 11.553], [5.42, 8.094, 16.657], [7.962, 4.014, 14.526], [2.933, 9.313, 17.949], [8.404, 5.779, 17.894], [6.859, 7.644, 18.257], [1.58, 0.937, 18.049], [0.844, 2.723, 14.909], [5.919, 9.643, 12.796], [5.822, 5.731, 19.076], [7.388, 1.899, 14.738]]}, "structure_after_r2SCAN": {"cell_angstrom": [10.5, 10.5, 29.0], "elements": "Si Si O O Si O O Si O Si Si Si O O O O Si Si O O O O Si O O O O O Si O Si O O O O O Si O Si O Si O O O O O O O O O Si O Si Si Si Si O Si O O O O O Si Si O O O O O O Si O O O O O O Hf O O O O O Hf O O Hf O Hf O O Hf O O O Hf Hf O Hf Hf O O Hf O O O O Hf Hf O Hf Hf Hf O O O O Hf O O O O O O O Hf O Hf Hf O O Hf O O O O Hf Hf Hf O Hf O O O O O O Ti Y O O Y O O O O O O Y Ti Y Y O Y", "tags": "100111101110010111010010101001011010100111000111111010001110000100111010112212212112222221111121121222211212222121211112221111112122212121211122111111111111111111111", "positions_angstrom": [[8.204, 5.723, 13.763], [10.06, 7.42, 6.25], [2.42, 7.739, 7.388], [3.569, 8.165, 9.763], [9.78, 10.222, 13.791], [0.593, 3.423, 9.391], [6.116, 5.806, 10.008], [6.4, 3.985, 6.796], [6.135, 10.308, 10.897], [2.694, 1.82, 11.805], [8.217, 2.551, 11.087], [7.18, 6.887, 5.944], [9.618, 8.591, 7.302], [2.413, 1.203, 13.282], [2.889, 2.609, 8.312], [0.713, 9.484, 9.784], [0.506, 3.717, 10.965], [7.44, 5.033, 9.425], [6.654, 5.325, 5.854], [0.381, 5.326, 11.097], [2.307, 5.9, 5.593], [6.117, 7.909, 5.213], [4.932, 5.172, 10.962], [0.992, 3.598, 6.786], [4.112, 4.225, 9.949], [8.722, 7.001, 5.384], [9.774, 7.787, 11.155], [6.251, 1.048, 8.36], [8.091, 9.01, 7.667], [7.532, 3.788, 10.404], [3.432, 8.661, 8.239], [2.199, 0.933, 10.539], [10.062, 1.269, 14.361], [0.709, 1.144, 8.234], [9.065, 6.809, 14.566], [4.889, 4.062, 7.366], [9.517, 6.21, 11.005], [2.571, 5.163, 8.067], [4.986, 8.916, 5.838], [1.781, 8.091, 11.786], [1.615, 0.191, 9.204], [10.57, 10.05, 12.309], [0.806, 8.001, 5.346], [0.138, 6.085, 7.011], [6.625, 2.439, 6.215], [5.542, 0.915, 13.425], [4.264, 2.146, 11.673], [8.596, 5.697, 12.191], [7.196, 2.317, 12.338], [8.753, 5.958, 9.592], [3.372, 7.85, 11.335], [2.778, 10.134, 8.231], [0.434, 8.878, 11.246], [1.266, 2.675, 8.121], [3.678, 4.028, 8.432], [6.469, 0.862, 6.735], [3.95, 6.339, 11.532], [5.526, 2.446, 12.68], [8.174, 10.201, 13.647], [7.447, 4.266, 7.996], [7.717, 10.283, 6.679], [4.834, 8.659, 7.444], [3.55, 8.438, 5.151], [6.998, 0.281, 9.658], [1.484, 5.181, 6.841], [7.299, 7.582, 7.429], [1.789, 3.209, 11.823], [7.826, 9.468, 9.157], [8.218, 1.281, 10.126], [5.354, 0.035, 5.811], [4.036, 8.818, 12.408], [2.321, 7.546, 5.774], [0.827, 7.868, 19.635], [3.994, 4.466, 19.514], [4.651, 4.451, 23.279], [7.096, 7.945, 23.327], [6.288, 4.756, 16.185], [7.416, 6.194, 21.515], [8.533, 0.946, 21.795], [8.284, 9.871, 17.898], [4.695, 6.19, 21.318], [5.94, 8.2, 19.088], [1.119, 2.314, 17.794], [9.95, 9.693, 21.318], [8.533, 4.445, 21.801], [9.904, 7.946, 23.276], [4.65, 0.946, 23.27], [3.284, 7.943, 21.796], [7.091, 0.941, 23.32], [10.52, 7.075, 15.859], [6.537, 3.061, 18.541], [0.91, 5.209, 15.205], [9.923, 9.499, 19.132], [4.337, 9.545, 14.881], [9.897, 0.948, 23.271], [5.557, 3.012, 14.256], [2.058, 8.141, 18.063], [11.198, 6.193, 22.904], [10.211, 8.312, 17.383], [3.284, 4.445, 21.801], [5.949, 9.691, 22.898], [7.415, 2.696, 21.512], [2.17, 9.694, 21.517], [7.656, 4.488, 17.607], [1.278, 6.238, 17.594], [7.095, 4.44, 23.33], [3.384, 0.944, 19.645], [9.943, 2.699, 21.318], [5.947, 6.192, 22.906], [3.281, 0.945, 21.799], [4.694, 2.701, 21.32], [10.306, 6.144, 19.176], [8.536, 7.943, 21.8], [5.437, 5.039, 14.486], [2.165, 6.193, 21.509], [8.908, 2.775, 17.454], [6.003, 0.733, 19.187], [8.782, 7.837, 19.674], [10.176, 2.943, 19.188], [9.902, 4.451, 23.276], [4.697, 9.691, 21.314], [2.164, 2.694, 21.509], [2.074, 7.84, 15.799], [3.971, 2.021, 17.457], [0.83, 4.478, 19.514], [6.681, 6.336, 13.71], [4.744, 2.6, 19.195], [3.227, 3.789, 15.37], [11.196, 9.693, 22.906], [2.641, 5.558, 16.089], [1.846, 7.941, 23.326], [1.84, 0.945, 23.328], [5.946, 2.694, 22.905], [8.787, 4.455, 19.563], [1.844, 4.441, 23.326], [9.134, 1.044, 19.598], [4.653, 7.944, 23.269], [4.732, 9.704, 19.256], [11.195, 2.694, 22.903], [4.84, 6.352, 19.214], [3.825, 6.732, 17.481], [7.581, 1.226, 18.025], [7.42, 9.692, 21.507], [9.943, 6.196, 21.318], [3.44, 7.981, 19.693], [6.746, 1.246, 16.196], [10.595, 9.1, 14.636], [2.3, 0.833, 15.823], [4.462, 8.112, 16.038], [4.613, 1.315, 15.458], [5.381, 4.279, 12.256], [1.283, 10.101, 18.387], [2.286, 9.512, 14.07], [4.067, 6.463, 14.91], [9.717, 2.917, 11.585], [6.162, 8.049, 16.131], [8.251, 4.211, 14.349], [3.744, 9.442, 17.479], [9.112, 5.974, 17.322], [7.638, 7.778, 17.733], [2.318, 1.022, 17.702], [1.34, 2.644, 14.886], [6.1, 9.499, 12.887], [6.615, 5.861, 18.595], [7.895, 2.03, 14.522]]}, "run_times": ["melt and quench of 2 cells with the learned potential PET-MAD, 64 runs (165 atoms): 2,120 to 9,281 s each on 4 vCPUs (AMD EPYC, Intel Xeon).", "r²SCAN relaxation, 128 runs (165 atoms): 113 to 1,138 s each on 16 vCPUs (AMD EPYC, Intel Xeon).", "HSE06 single point, 4 runs (165 atoms): 720 to 931 s each on 16 vCPUs (Intel Xeon)."]}